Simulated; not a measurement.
{"formula": "LaSbO4", "space_group": "C2/c", "property": "effective masses", "method": {"name": "r²SCAN without spin–orbit coupling or phonons, as the bare bands' conductivity masses, averaged over each edge's carriers at 300 K", "program": "The DFT code and BoltzTraP2 26.3.1", "known_error": "We have no test on bands as narrow as its holes', whose masses depend strongly on the functional, and whose real carriers often hop as small polarons, while in our tests the electrons' masses of 12 semiconductors were 8% off HSE06's."}, "notes": ["A carrier's mass is the harmonic mean over directions.", "The distance to the next band is the least at one k-point, among the states within 0.1 eV of the edge.", "Coordinates of k are in the reciprocal axes of the conventional cell.", "The remaining notes are on the crystal's structure and ground state.", "The gap in r²SCAN is typically 20 to 30% too narrow, by our tests."], "caution": "The crystal's structure or ground state is in some doubt; see the notes after the results.", "values": {"electron_mass_mₑ": 0.49, "electron_masses_by_direction_mₑ": {"at 3° from c": 0.4, "along b": 0.54, "at 3° from the normal to the bc plane": 0.55}, "electron_density_of_states_mass_mₑ": 0.48, "effective_density_of_conduction_states_at_300_K_per_cm3": 8.3e+18, "conduction_bottom_at": "Γ", "distance_to_the_next_conduction_band_eV": 0.94, "hole_mass_mₑ": 3.0, "hole_masses_by_direction_mₑ": {"at 10° from a": 1.4, "at 10° from the normal to the ab plane": 4.4, "along b": 17}, "hole_density_of_states_mass_mₑ": 6.1, "effective_density_of_valence_states_at_300_K_per_cm3": 3.7e+20, "valence_top_at": "near k = (0, 0.38, 0)", "distance_to_the_next_valence_band_eV": 0.0}, "structure": {"cell": {"a": 7.2, "b": 11.349, "c": 5.107, "beta": 126.56}, "sites": [["La", "4e", 0, 0.1436, 0.25], ["Sb", "4e", 0, 0.587, 0.25], ["O", "8f", 0.1506, 0.2959, 0.664], ["O", "8f", 0.2143, 0.4666, 0.2128]], "relaxed_in": "r²SCAN", "starting_structure": "a calculated one from the Alexandria database"}, "ground_state": {"method": "r²SCAN", "program": "dft", "energy_above_hull_meV_per_atom": 43, "magnetic_order": "none"}, "notes_on_the_results": {"notes": ["The valence band comes within 0.02 eV of its top at Γ too.", "The remaining notes are on the crystal's structure and ground state.", "The crystal lies 43 meV per atom above another structure of this formula, one from the Materials Project in space group P2_1/c."]}, "run_times": {"this_property": ["r²SCAN single point with band energies, 2 runs (12 atoms, 60 k-points): 9 s (bands at 1 k-point) and 20 s (bands at 97 k-points) on 4 vCPUs (Intel Xeon).", "r²SCAN single point with band energies, 4 runs (12 atoms, 60 k-points): from 7 s to 15 s (both of those: bands at 320 k-points) on 16 vCPUs, summing to 44 s.", "BoltzTraP2, band interpolation and Boltzmann transport (12 atoms, 5 bands, 614 irreducible k-points): 9 s on 4 vCPUs (Intel Xeon).", "Together these used 14 vCPU-minutes."]}}